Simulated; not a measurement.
{"property": "energy of a planar fault", "host": "ZnTe", "host_structure": "zinc-blende", "fault": "antiphase boundary on (1 1 0)", "condition": "−2% of biaxial strain", "series": ["The antiphase boundary on (1 1 0) in zinc-blende ZnTe, by biaxial strain"], "definition": "The energy is the excess over the perfect crystal, for each unit of the fault's area. The two elements change places across the boundary, so that as built like atoms bond, as many of each. As it relaxed, its two sides moved 0.6 Å sideways from the ideal structure's. The strain lies in the fault's plane, and the crystal is free along the normal.", "method": "r²SCAN, with plane waves and PAW, in a periodic cell of 56 atoms with no vacuum, and two boundaries in its 62 Å. Its structure was searched for in the unstrained neutral crystal. The learned potential PET-MAD relaxed 4 shaken starts, and 4 in cells doubled in the plane. r²SCAN relaxed the ideal structure, the potential's lowest and a shake of the best, with the atoms and the cell's third vector free. No atom was added or removed. The best was then shaken and relaxed again with the biaxial strain, so a quite different form that this favours would be missed. The plane waves faded out smoothly about a cutoff of 360 eV, with Gaussian smearing of 0.01 eV, and energies are taken to zero width. It was relaxed on 6×5×1 k-points, and its energy is on 11×8×1. The DFT code's search for lower electronic states ran on each final structure, and included magnetic ones. HSE06, PBEsol and LDA repeated it as single points on r²SCAN's structures, at 300, 300 and 300 eV. The structures were scaled by 0.992 for PBEsol and 0.981 for LDA, which brings the pure host to that functional's own volume. HSE06 took the coarser mesh, and its energies add r²SCAN's change from that to the finer one. TASK gave band edges alone. There is no spin–orbit coupling, and no vibration or temperature. Neighbours are listed out to 3.23 Å, or to 1.22 times the nearest one's distance if that is more.", "known_errors": "Boundaries of this sort haven't been checked against measurements. Cells half as long again moved 14 faults' energies by 1.2 mJ/m² (0.5%) on average, and at most by 9 (2.5%). A search with about three times the starts changed none of 19 boundaries drawn at random. The effect of strain or of carriers hasn't been checked against measurements.", "fault_energy_mJ_per_m2": {"r2SCAN": 1247, "HSE06": 1303, "PBEsol": 1131, "LDA": 1167}, "agreement": "The methods agree on the sign. They span 172, or 14% of their mean size.", "band_edges": {"about": "These are one-electron levels of the repeated cell, with no exciton. Each shift is from the perfect crystal's edge, aligned by the atoms' potentials midway between faults, and a narrowing over the gap means that the bands overlap. r²SCAN looked for the edges at the crystal's valleys and along lines of the plane's zone, and the other functionals took its best k-points, which are in the cell's first two reciprocal vectors. A share is a level's within 4 Å of a fault's middle, where 29% of the atoms lie. A level that the fault binds weakly or repels depends on the faults' spacing. A shift away from the gap comes from the repetition, and a lone fault has none. Against 12 measured falls of an exciton's energy at stacking faults, HSE06's narrowing had a median error of 23% (0.03 eV). It was within 15% for six of seven faults in 4H-SiC and 78% too large for the (4,1) fault, and 31 to 52% too small in GaN, ZnO and GaAs. Other boundaries' levels weren't checked. Cells half as long again moved five narrowings by 0.02 eV (14%) on average, and more than doubled 3C-SiC's, which is polar.", "HSE06": {"perfect_gap_eV": 2.254, "narrowing_eV": 1.128, "last_filled_level": {"shift_eV": 0.41, "share_near_a_fault": 0.71, "k_in_the_plane": [0.025, 0.0]}, "first_empty_level": {"shift_eV": -0.718, "share_near_a_fault": 0.73, "k_in_the_plane": [0.0, 0.0]}}, "r2SCAN": {"perfect_gap_eV": 1.809, "narrowing_eV": 1.097, "last_filled_level": {"shift_eV": 0.362, "share_near_a_fault": 0.69, "k_in_the_plane": [0.025, 0.0]}, "first_empty_level": {"shift_eV": -0.735, "share_near_a_fault": 0.77, "k_in_the_plane": [0.5, 0.5]}}, "TASK": {"perfect_gap_eV": 2.666, "narrowing_eV": 1.686, "last_filled_level": {"shift_eV": 0.494, "share_near_a_fault": 0.74, "k_in_the_plane": [0.0, 0.0]}, "first_empty_level": {"shift_eV": -1.192, "share_near_a_fault": 0.83, "k_in_the_plane": [0.5, 0.5]}}, "agreement_on_the_narrowing": "The methods agree on the sign. They span 0.589, or 45% of their mean size."}, "at_the_fault_r2SCAN": {"energy_for_each_cell_of_the_plane_meV": 1975.6, "area_of_that_cell_ang2": 25.39, "on_the_coarser_mesh_mJ_per_m2": 1246, "expansion_along_the_normal_ang": 0.131, "nearest_inequivalent_atoms": [{"element": "Te", "height_ang": -3.37, "neighbours_ang": "2 Zn at 2.604, 1 Zn at 2.622, 1 Zn at 2.688", "bader_charge_e": -0.6}, {"element": "Zn", "height_ang": -3.34, "neighbours_ang": "2 Te at 2.604, 1 Te at 2.652, 1 Te at 2.695", "bader_charge_e": 0.59}, {"element": "Te", "height_ang": -1.25, "neighbours_ang": "1 Zn at 2.695, 2 Zn at 2.710, 1 Te at 2.803", "bader_charge_e": -0.31}, {"element": "Zn", "height_ang": -0.93, "neighbours_ang": "1 Zn at 2.329, 1 Te at 2.688, 2 Te at 2.710", "bader_charge_e": 0.33}]}, "perfect_crystal_r2SCAN": {"space_group": "F-43m (216)", "unstrained_cell_to_which_the_indices_refer": {"a_ang": 6.114, "b_ang": 6.114, "c_ang": 6.114, "alpha": 90.0, "beta": 90.0, "gamma": 90.0}, "bulk_modulus_at_fixed_shape_and_sites_GPa": 50, "unstrained_gap_eV": 1.8, "stress_xx_yy_zz_GPa_tension_positive": [-2.4, -1.7, 0.0], "atoms": [{"element": "Zn", "neighbours_ang": "2 Te at 2.616, 2 Te at 2.636", "bader_charge_e": 0.6}, {"element": "Te", "neighbours_ang": "2 Zn at 2.616, 2 Zn at 2.636", "bader_charge_e": -0.6}]}, "structure_r2SCAN": {"space_group": "Pnnm (58)", "cell_ang": [[4.237, 0.0, 0.0], [0.0, 5.992, 0.0], [0.0, 0.0, 61.682]], "atoms_ang": ["Zn 2.119 3.272 0.966", "Te 0.000 4.807 0.976", "Zn 0.000 0.275 3.173", "Te 2.119 1.810 3.159", "Zn 2.119 3.272 5.348", "Te 0.000 4.808 5.369", "Zn 0.000 0.275 7.571", "Te 2.119 1.809 7.538", "Zn 2.119 3.266 9.725", "Te 0.000 4.806 9.773", "Zn 0.000 0.323 11.954", "Te 2.119 1.838 11.923", "Zn 2.119 2.955 14.368", "Te 0.000 4.615 14.044", "Te 0.000 -0.115 16.546", "Zn 2.119 1.545 16.222", "Te 2.119 2.662 18.667", "Zn 0.000 4.177 18.636", "Te 0.000 -0.306 20.817", "Zn 2.119 1.234 20.865", "Te 2.119 2.691 23.052", "Zn 0.000 4.226 23.018", "Te 0.000 -0.307 25.221", "Zn 2.119 1.228 25.241", "Te 2.119 2.690 27.431", "Zn 0.000 4.225 27.417", "Te 0.000 -0.307 29.613", "Zn 2.119 1.228 29.624", "Te 2.119 2.689 31.817", "Zn 0.000 4.224 31.806", "Te 0.000 -0.306 34.000", "Zn 2.119 1.229 34.014", "Te 2.119 2.689 36.210", "Zn 0.000 4.224 36.189", "Te 0.000 -0.305 38.379", "Zn 2.119 1.230 38.412", "Te 2.119 2.690 40.614", "Zn 0.000 4.230 40.566", "Te 0.000 -0.334 42.764", "Zn 2.119 1.181 42.794", "Te 2.119 2.881 44.885", "Zn 0.000 4.541 45.209", "Zn 0.000 -0.041 47.063", "Te 2.119 1.619 47.387", "Zn 2.119 3.319 49.477", "Te 0.000 4.834 49.507", "Zn 0.000 0.270 51.706", "Te 2.119 1.810 51.658", "Zn 2.119 3.271 53.859", "Te 0.000 4.805 53.892", "Zn 0.000 0.276 56.082", "Te 2.119 1.812 56.061", "Zn 2.119 3.271 58.257", "Te 0.000 4.806 58.272", "Zn 0.000 0.276 60.465", "Te 2.119 1.811 60.454"]}, "notes_on_the_results": {"doubts": ["This boundary is only metastable. In the neutral, unstrained crystal its r²SCAN energy exceeds that of two free faces on its plane."]}, "run_times": ["r²SCAN relaxation of the perfect crystal, in the DFT code (2 atoms): 9 s on 8 vCPUs (AMD EPYC).", "a search of a boundary's structures on the learned potential PET-MAD (56 atoms): 42 s on 16 vCPUs (AMD EPYC).", "r²SCAN relaxation of a fault, with single points of it and of the perfect crystal, in the DFT code (56 atoms): 2,103 s on 16 vCPUs (Intel Xeon).", "r²SCAN relaxation of a fault under its strain or carriers, with single points of it and of the perfect crystal, in the DFT code (56 atoms): 478 s on 16 vCPUs (AMD EPYC).", "HSE06 single points on r²SCAN's structures, in the DFT code (56 atoms): 1,608 s on 16 vCPUs (Intel Xeon).", "PBEsol search for the perfect crystal's volume, in the DFT code (2 atoms): 5 s on 8 vCPUs (AMD EPYC).", "PBEsol single points on r²SCAN's structures, in the DFT code (56 atoms): 267 s on 16 vCPUs (Intel Xeon).", "LDA search for the perfect crystal's volume, in the DFT code (2 atoms): 3 s on 8 vCPUs (AMD EPYC).", "LDA single points on r²SCAN's structures, in the DFT code (56 atoms): 122 s on 16 vCPUs (AMD EPYC).", "TASK single points on r²SCAN's structures, in the DFT code (56 atoms): 1,437 s on 32 vCPUs (Intel Xeon)."]}